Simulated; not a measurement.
{"title": "HBr breaking its H–Br bond, on bare NiAl(110)", "sort": "an etchant's dissociation", "process": "chemical etching, by neutral molecules or atoms in a vacuum, with no ions, light or solvent", "equation": "the surface + HBr(g) → Br (on 1 Al and 2 Ni) + H (on 1 Al and 1 Ni)", "notation": "A star marks an atom that is bound to the rest of the solid, a dot a dangling bond, and (g) one molecule or atom in the gas.", "surface": "bare NiAl(110).", "molecules": ["HBr, hydrogen bromide"], "series": [{"series": "A molecule breaks one of its bonds on a bare surface (the surface: bare NiAl(110))", "what_changes": "the etchant", "here": "HBr"}, {"series": "A molecule breaks one of its bonds on a bare surface (the etchant: HBr)", "what_changes": "the surface and its site", "here": "bare NiAl(110)"}], "method": {"slab": "The slab was cut from the bulk crystal, with 4 atomic layers. The lowest 2 are held at the bulk's places. For this record DFT relaxed all but the 32 held atoms of the slab's 64 (Al₃₂Ni₃₂), in a periodic cell of 11.43 by 9.90 Å at 125° (0.92 nm²) that is 22.5 Å high.", "dft": "Plane-wave PAW DFT, with a cutoff of 510 eV (around which the plane waves fade out), a 3×3 mesh of k-points centred on Γ, Gaussian smearing of 0.2 eV and a dipole correction. Each gas is one molecule in a box, at the same cutoff. Structures were converged on r²SCAN+rVV10's own forces, to 0.03 eV/Å unless a doubt says otherwise, by our optimiser, in which a learned potential only chooses the next point. Each energy is then a single point with a search for lower electronic states, magnetic ones included. The values in rev-vdW-DF2 and RPBE are such single points on r²SCAN+rVV10's structures, and not those methods' own minima or saddles. RPBE has no dispersion term, so can put a state that dispersion binds, as it does a large adsorbed molecule, far too high.", "search": "Paths were searched with the potential PET-MAD (PET-MAD-S 1.6, learned from r²SCAN without spin), with D3(BJ) added. From 6 choices of reacting atoms it relaxed 98 poses with the bonds half made, tried to climb from 16 of them to saddles, and drove the bonds from 10 other starts, and found 12 paths, repeats included. The choices were of these sorts: with Br drawn to Al and H to Al; with Br drawn to Ni and H to Al; with Br drawn to Al and H to Ni; with Br drawn to Ni and H to Ni. 5 of the lowest paths were then tried in DFT. The record gives one that runs downhill from the gas if there is one, and otherwise the lowest, preferring those without side reactions. Each saddle has a negative curvature in DFT, and was followed down on both sides. A lower path, or another reaction altogether, may exist. Any barrier between the gas and the path's start wasn't searched for in DFT. Beside those counts, a second search from 35 new starts, with another learned potential, offered DFT no further path. The lowest product was sought from poses of the whole gas, and then by 387 relaxations in another learned potential, with the fragments set down at random sites or as in like cases' products. DFT relaxed 4 of the forms that those searches gave. The times that are listed leave out those searches' runs on the potentials.", "zero_point_terms": "They are harmonic, from the vibrations of 9 atoms at and around the reacting bonds, with all the others held.", "warnings": "The optimiser's points go through the program's interface for dynamics, which can warn of a trajectory's energy whenever the search jumps to an unrelated structure. A real change of electronic state at a given structure shows against its single point, and is then listed as a doubt."}, "known_errors": ["This sort of step hasn't been checked against measurements. Where 17 saddles from the same search were set against experiments, mostly for small molecules on silicon and metals, r²SCAN+rVV10's energy from the gas was off by 0.38 eV on average (70% of their mean size), and too low in 16. In a related check of 14 measured bonds of H, O, Cl and I atoms to metals, r²SCAN+rVV10 overbound by a mean 12% (28% in the four with a halogen), where RPBE erred by 5%.", "In a random 44 steps with a whole barrier, a harder search from another seed moved that by a mean 0.04 eV (3%), and lowered no highest saddle by over 0.05 eV, but in two it found only a barrier 0.3 or 0.5 eV (5 or 48%) higher. Of eight with a partial or stray path, it lowered one by 1.05 eV (75% of those barriers' mean). Of 11 with no barrier, it gave a saddle in one. ", "Energies are electronic ones, extrapolated to no smearing, with no zero-point, thermal or entropy terms and no spin–orbit coupling. They hold for this slab and coverage, and the slab's size wasn't varied for this case."], "reacting_bonds": {"mechanism_searched": "One H–Br bond parts. The halves were drawn towards open atoms of the surface, but are free to end anywhere, or to part further.", "site_and_mechanism": "with Br drawn to Al and H to Ni", "bonds_to_break": ["Br65–H66"], "pairs_that_the_search_drew_together": ["Al57–Br65", "Ni49–H66"]}, "outcome": "One saddle was found on the path. The lowest product found is Br (on 1 Al and 2 Ni) + H (on 1 Al and 2 Ni).", "values": [{"quantity": "barrier", "definition": "The energy of the saddle less that of the path's start.", "eV": {"r²SCAN+rVV10": 0.05, "rev-vdW-DF2": 0.04, "RPBE": 0.13}, "agreement": "The slab's 2 methods with dispersion span 0.01 eV.", "zero_point_term_to_add_eV": {"r²SCAN+rVV10": -0.04}}, {"quantity": "saddle's energy from the gas", "definition": "The energy of the saddle less that of the reactants apart. It's negative where the saddle lies below the gas's level.", "eV": {"r²SCAN+rVV10": -0.24, "rev-vdW-DF2": -0.24, "RPBE": 0.14}, "agreement": "The slab's 2 methods with dispersion agree on the sign, and span 0.00 eV, or 0% of r²SCAN+rVV10's value. RPBE, without dispersion, has the opposite sign to r²SCAN+rVV10.", "zero_point_term_to_add_eV": {"r²SCAN+rVV10": -0.05}}, {"quantity": "reverse barrier", "definition": "The energy of the saddle less that of the path's end.", "eV": {"r²SCAN+rVV10": 1.41, "rev-vdW-DF2": 1.12, "RPBE": 0.89}, "agreement": "The slab's 2 methods with dispersion span 0.29 eV, or 21% of r²SCAN+rVV10's value.", "zero_point_term_to_add_eV": {"r²SCAN+rVV10": -0.07}}, {"quantity": "adsorption energy", "definition": "The energy of the path's start less that of the reactants apart. It's negative where the gas binds, before it reacts. Only places near the reacting sites were searched.", "eV": {"r²SCAN+rVV10": -0.29, "rev-vdW-DF2": -0.28, "RPBE": 0.01}, "agreement": "The slab's 2 methods with dispersion agree on the sign, and span 0.01 eV, or 3% of r²SCAN+rVV10's value.", "zero_point_term_to_add_eV": {"r²SCAN+rVV10": -0.01}}, {"quantity": "reaction energy", "definition": "The energy of the path's end less that of the reactants apart. It's negative where the step releases energy. The product is the minimum in which this path ends, and may not be the lowest.", "eV": {"r²SCAN+rVV10": -1.65, "rev-vdW-DF2": -1.37, "RPBE": -0.75}, "agreement": "The slab's 2 methods with dispersion agree on the sign, and span 0.28 eV, or 17% of r²SCAN+rVV10's value. RPBE, without dispersion, has the same sign as r²SCAN+rVV10.", "zero_point_term_to_add_eV": {"r²SCAN+rVV10": 0.02}}, {"quantity": "reaction energy to the lowest product found", "definition": "The energy of the same bond's splitting, to the lowest product of a separate search over sites and conformers, which a learned potential proposed and DFT relaxed. No path to that product was calculated. This case's series take this value. In it Br65 is bonded to Al57, Ni52 and Ni54; H66 is bonded to Ni51, Ni53 and Al59.", "eV": {"r²SCAN+rVV10": -1.84, "rev-vdW-DF2": -1.54, "RPBE": -0.93}, "agreement": "The slab's 2 methods with dispersion agree on the sign, and span 0.30 eV, or 16% of r²SCAN+rVV10's value. RPBE, without dispersion, has the same sign as r²SCAN+rVV10."}], "rate_constants": {"about": "log₁₀ of rates in s⁻¹ over one saddle at one site, by harmonic transition-state theory. Each takes its method's energies, and r²SCAN+rVV10's quantum vibrations of the atoms that the zero-point terms cover, with those under 50 cm⁻¹ raised to that. The spread is that of the methods with dispersion. It isn't the whole error, since tunnelling, other paths, anharmonic motion and the other atoms' entropy are left out. None is given where a barrier is too low for the theory, or from a molecule that the method binds by under 3kT. They haven't been checked against measurements, and aren't rates of growth or etching.", "tables": [{"of": "Backwards from the path's end over the saddle.", "rates": [{"celsius": 25, "log10_per_second": {"r²SCAN+rVV10": -9.6, "rev-vdW-DF2": -4.8, "RPBE": -1.0}, "spread_in_decades": 4.8}, {"celsius": 250, "log10_per_second": {"r²SCAN+rVV10": 0.3, "rev-vdW-DF2": 3.0, "RPBE": 5.2}, "spread_in_decades": 2.7}, {"celsius": 600, "log10_per_second": {"r²SCAN+rVV10": 5.6, "rev-vdW-DF2": 7.2, "RPBE": 8.5}, "spread_in_decades": 1.6}]}]}, "states": {"about": "All of these are r²SCAN+rVV10's, unless a key names another method. An atom's number is its place in the cell, and a bonded neighbour is any atom within about 1.3 times the sum of the covalent radii, which at a saddle can be a mere contact. Energies count from the surface before the step, with any arriving gas far away. An imaginary wavenumber is from DFT's curvature along a direction that the optimiser's model gave, so its size is a lower limit. Stiff vibrations are the harmonic ones above 1300 cm⁻¹, of the atoms around the reacting bonds alone. Where a molecule has no bound empty level, its LUMO is a state of its box. A d band's centre is taken from 10 eV below the Fermi level to 5 eV above. The dipole is the whole cell's, and is positive where its positive end is on top.", "in_order": [{"state": "the surface before the step", "is": "a minimum", "bonded_neighbours_Å": {"Ni49": "Al47 2.38, Al41 2.38, Al57 2.48, Al63 2.48, Al64 2.48, Al62 2.48", "Al57": "Ni54 2.48, Ni51 2.48, Ni49 2.48, Ni52 2.48, Ni38 2.56, Ni36 2.56, Al59 2.86, Al63 2.86, Al41 2.91, Al44 2.91"}, "bader_charges_e": {"Ni49": -1.81, "Al57": 1.51}, "work_function_eV": 4.87, "d_band_centres_from_the_fermi_level_eV": {"Ni49": -1.75}, "dipole_e_Å": 0.08}, {"state": "the arriving gas", "is": "a molecule of HBr", "lengths_Å": {"Br65–H66": 1.42}, "stiff_vibrations_per_cm": [2637], "bonded_neighbours_Å": {"Br65": "H66 1.42", "H66": "Br65 1.42"}, "bader_charges_e": {"Br65": -0.13, "H66": 0.13}, "homo_lumo_gap_eV": {"r²SCAN+rVV10": 6.8}}, {"state": "the path's start", "is": "a minimum", "energy_eV": -0.29, "lengths_Å": {"Br65–H66": 1.47, "Al57–Br65": 4.21, "Ni49–H66": 2.15}, "stiff_vibrations_per_cm": [1965], "bonded_neighbours_Å": {"Ni49": "Al41 2.39, Al47 2.39, Al57 2.48, Al64 2.48, Al63 2.48, Al62 2.49", "Al57": "Ni49 2.48, Ni52 2.48, Ni54 2.48, Ni51 2.49, Ni38 2.56, Ni36 2.56, Al59 2.86, Al63 2.86, Al44 2.91, Al41 2.91", "Br65": "H66 1.47", "H66": "Br65 1.47"}, "bader_charges_e": {"Ni49": -1.8, "Al57": 1.54, "Br65": -0.23, "H66": 0.11, "sum over the atoms from the gas": -0.12}, "work_function_eV": 5.28, "dipole_e_Å": -0.13}, {"state": "the saddle", "is": "a saddle", "energy_eV": -0.24, "lengths_Å": {"Br65–H66": 1.56, "Al57–Br65": 3.12, "Ni49–H66": 1.89}, "imaginary_wavenumber_per_cm": 73, "bonded_neighbours_Å": {"Ni49": "Al41 2.39, Al47 2.40, Al64 2.48, Al62 2.48, Al63 2.49, Al57 2.50", "Al57": "Ni54 2.47, Ni52 2.48, Ni49 2.50, Ni51 2.50, Ni36 2.57, Ni38 2.57, Al59 2.85, Al63 2.89, Al44 2.92, Al41 2.94", "Br65": "H66 1.56", "H66": "Br65 1.56"}, "bader_charges_e": {"Ni49": -1.78, "Al57": 1.62, "Br65": -0.31, "H66": 0.1, "sum over the atoms from the gas": -0.21}, "work_function_eV": 5.12, "dipole_e_Å": -0.05}, {"state": "the path's end", "is": "a minimum", "energy_eV": -1.65, "lengths_Å": {"Br65–H66": 3.12, "Al57–Br65": 2.52, "Ni49–H66": 1.54}, "stiff_vibrations_per_cm": [1668], "bonded_neighbours_Å": {"Ni49": "H66 1.54, Al57 2.41, Al47 2.42, Al41 2.44, Al62 2.46, Al63 2.48, Al64 2.50, Ni33 2.77", "Al57": "Ni49 2.41, Ni51 2.43, Ni38 2.50, Ni36 2.51, Ni54 2.59, Ni52 2.59, Br65 2.52, Al41 2.81, Al59 2.90, Al63 2.91, Al44 2.96", "Br65": "Al57 2.52, Ni52 2.54, Ni54 2.55", "H66": "Ni49 1.54, Al63 2.03"}, "bader_charges_e": {"Ni49": -1.53, "Al57": 1.88, "Br65": -0.62, "H66": -0.49, "sum over the atoms from the gas": -1.11}, "work_function_eV": 4.7, "dipole_e_Å": 0.17, "other_bonds_since_the_reactants": "Ni52–Br65, Ni54–Br65 and Al63–H66 formed"}]}, "structures": {"about": "Positions in Å of the reacting groups and the atoms that hold them, with the vacuum along +z. The minima and saddles are r²SCAN+rVV10's. The slab is periodic in its plane, so two bonded atoms may be printed a cell apart.", "the path's start": "Ni33 2.86 2.02 10.01; Al41 4.29 4.04 10.04; Al47 1.43 4.04 10.04; Ni49 2.86 4.05 11.96; Ni52 2.86 8.08 11.94; Ni54 5.72 8.08 11.94; Al57 4.29 6.07 12.13; Al62 1.43 2.02 12.13; Al63 1.43 6.07 12.13; Al64 4.29 2.02 12.13; Br65 2.91 4.08 15.58; H66 2.97 4.08 14.11", "the saddle": "Ni33 2.86 2.02 10.00; Al41 4.29 4.04 10.04; Al47 1.43 4.04 10.04; Ni49 2.86 4.04 11.96; Ni52 2.86 8.08 11.93; Ni54 5.72 8.09 11.94; Al57 4.30 6.08 12.16; Al62 1.43 2.02 12.14; Al63 1.41 6.07 12.11; Al64 4.28 2.02 12.13; Br65 3.60 5.25 15.09; H66 3.15 4.55 13.76", "the path's end": "Ni33 2.86 2.06 10.05; Al41 4.29 4.03 10.04; Al47 1.42 4.05 10.03; Ni49 2.83 4.03 11.99; Ni52 2.85 8.09 11.97; Ni54 5.73 8.10 11.98; Al57 4.29 5.95 12.10; Al62 1.43 2.01 12.12; Al63 1.39 6.05 12.08; Al64 4.30 2.02 12.14; Br65 4.26 7.59 14.01; H66 2.73 5.00 13.19"}, "run_times": ["search for the step's paths with the learned potential PET-MAD and D3(BJ) (66 atoms): 977 s on 16 vCPUs (AMD EPYC).", "starts for a second search with the learned potential PET-MAD and D3(BJ) (66 atoms): 216 s on 8 vCPUs (AMD EPYC).", "searches for saddles and their ends with a learned potential, and not DFT (66 atoms): 26 s on one shared H100.", "r²SCAN+rVV10 relaxation, with the learned potential PET-MAD choosing the steps, 6 runs (64 to 66 atoms): 69 to 126 s each on 16 vCPUs (AMD EPYC, AMD EPYC 9755, Intel Xeon 6975P-C).", "r²SCAN+rVV10 single point, with a search for lower electronic states, 9 runs (64 to 66 atoms): 312 to 699 s each on 16 vCPUs (AMD EPYC, AMD EPYC 9755, Intel Xeon, Intel Xeon 6975P-C).", "r²SCAN+rVV10 relaxation of a molecule in the DFT code, with the learned potential PET-MAD choosing the steps (2 atoms): 11 s on 8 vCPUs (AMD EPYC).", "r²SCAN+rVV10 single point of a molecule in the DFT code, with a search for lower electronic states (2 atoms): 13 s on 8 vCPUs (AMD EPYC).", "r²SCAN+rVV10 search for saddles and their ends in the DFT code, with the learned potential PET-MAD choosing the steps (66 atoms): 2,514 s on 16 vCPUs (AMD EPYC 9755).", "rev-vdW-DF2 single point, with a search for lower electronic states, 2 runs (64 to 66 atoms): 135 to 209 s each on 16 vCPUs (AMD EPYC, AMD EPYC 9755).", "RPBE single point, with a search for lower electronic states, 2 runs (64 to 66 atoms): 335 to 401 s each on 16 vCPUs (Intel Xeon, Intel Xeon 6975P-C).", "rev-vdW-DF2 single point of a molecule in the DFT code, with a search for lower electronic states (2 atoms): 11 s on 8 vCPUs (AMD EPYC).", "RPBE single point of a molecule in the DFT code, with a search for lower electronic states (2 atoms): 6 s on 8 vCPUs (AMD EPYC).", "rev-vdW-DF2 single points on 3 structures in the DFT code, with a search for lower electronic states (66 atoms): 413 s on 16 vCPUs (AMD EPYC).", "RPBE single points on 3 structures in the DFT code, with a search for lower electronic states (66 atoms): 507 s on 16 vCPUs (Intel Xeon).", "r²SCAN+rVV10 force constants by finite differences in the DFT code, 4 runs (64 to 66 atoms): 706 to 1,381 s each on 16 vCPUs (AMD EPYC, AMD EPYC 9755, Intel Xeon).", "r²SCAN+rVV10 force constants by finite differences in the DFT code (2 atoms): 19 s on 8 vCPUs (AMD EPYC)."]}